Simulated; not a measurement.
{"formula": "Mg2Rh2IrZn5", "space_group": "P4/mbm", "property": "optical response and colour of a metal", "method": {"name": "r²SCAN", "program": "dft", "known_error": "In our tests on 21 metals, its reflectance near 633 nm missed the measured one by 4 percentage points in the median, but by 19 to 28 in copper, TiN and AuAl₂, and in an earlier test by 38 in VN."}, "notes": ["The spectrum is that of independent particles, without local fields or spin–orbit coupling. The free electrons' damping isn't calculated, but taken as 0.1 eV. The transitions between bands are smeared by 0.1 eV, and their lifetimes, which would smooth peaks and dips, are left out.", "A reflectance is a flat surface's at normal incidence, and the colour is that of its mirror reflection in daylight. They and ε are means over polarisations. The film is free-standing and has that mean ε, and the sunlight is AM1.5G. The sphere is far smaller than the wavelength, and a value for a range is a mean over photon energy. The dip is the lowest clear local minimum from 390 to 750 nm, and its place is only rough.", "The lowest plasmon is taken as the first energy at which ε₁ rises through zero with an ε₂ under 2, or under 5 if that zero is sharp. The strongest peak of energy loss can lie far higher. Over 8 eV ε₁ often grazes zero, so the plasmon can be many eV wide, and another zero could have counted. Its energy hasn't been tested against measurement."], "structure": {"cell": {"a": 8.802, "c": 3.902}, "sites": [["Mg", "4g", 0.1712, 0.6712, 0], ["Rh", "4g", 0.3742, 0.8742, 0], ["Ir", "2a", 0, 0, 0], ["Zn", "2c", 0, 0.5, 0.5], ["Zn", "8j", 0.071, 0.1949, 0.5]], "relaxed_in": "r²SCAN", "starting_structure": "a calculated one from the Alexandria database"}, "values": {"unscreened_plasma_energy_of_free_electrons_eV": 4.14, "least_unscreened_plasma_energy_over_polarisations_eV": 2.89, "polarisation_of_plasmon_and_onset": "along c", "lowest_plasmon_eV": 14.96, "interband_onset_eV": null, "reflectance_percent": {"450 nm": 45, "550 nm": 43, "633 nm": 43, "650 nm": 43}, "permittivity_at_633_nm": {"ε1": 4.5, "ε2": 12}, "dip_in_reflectance": {"wavelength_nm": 600, "reflectance_percent": 41}, "interband_ε2": {"0.5 eV": 65, "0.75 eV": 29, "1 eV": 18, "1.25 eV": 12, "1.5 eV": 11, "2 eV": 12, "3 eV": 12, "5 eV": 7.9}, "colour_CIELAB": {"L*": 72, "a*": -1, "b*": -2, "C*": 3}, "sunlight_absorbed_by_an_opaque_piece_percent": 47, "daylight_through_a_10_nm_film_percent": 31, "width_of_hyperbolic_range_eV": 0.0, "absorption_of_a_small_sphere_in_water_um2_per_um3": {"400 to 700 nm": 16, "700 to 1350 nm": 8.1}, "mean_interband_ε2_from_800_to_2500_nm": 23}, "ground_state": {"method": "r²SCAN", "program": "dft", "energy_above_hull_meV_per_atom": 84, "magnetic_order": "none"}, "notes_on_the_results": {"notes": ["The free electrons' plasma energy is 4.14 eV (2.9 across c and 5.9 along c). The plasmon is given for light polarised along c, where the crystal conducts best. That polarisation's ε₁ first rises through zero at 2.02 eV, but with an ε₂ of 9.2 that is too damped to count as a plasmon. The lowest zero that is sharp, or has little loss, is the plasmon at 14.96 eV.", "Up to 8 eV, the mean ε₂ of the transitions between bands has local peaks of 15 at 2.5 eV and 15 at 4.0 eV. For light polarised along c, the ε₂ of the transitions between bands is already over 1 at 0.3 eV, the lowest energy that is looked at, so no onset is given. A clear window, in which it stays under 1 just above the plasmon, is looked for only where the plasmon lies under 5 eV.", "At 633 nm, by axis, ε is 7.4 + 14i across c and −1.4 + 9.3i along c. Depending on the polarisation, it reflects 42% across c and 44% along c, a contrast of 2 points.", "The absorption of a small sphere of it in water has no strong, clear peak between 0.5 and 5 eV, but rises to 68 μm² per μm³ by 5 eV. The sphere's plasmon needs ε₁ near −3.5 and a small ε₂.", "From 2.91 eV to 4.16 eV, ε₁ is negative for one polarisation and positive for another, and that is the widest of several such stretches. But to count as hyperbolic it has to be larger in size than ε₂ in both, and no such range is 0.05 eV wide. Within that stretch it comes nearest at 3.97 eV, where ε is 4.2 + 16i across c and −3.3 + 13i along c."]}, "run_times": {"this_property": ["r²SCAN single point with independent-particle optics (20 atoms, 192 k-points, 96-point k-mesh for the optics, 257 bands, k·p interpolation between the k-points): 4.7 min on 4 vCPUs (Intel Xeon)."]}}